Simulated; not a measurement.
{"formula": "C4H10N12O2", "space_group": "Cc", "property": "effective masses", "method": {"name": "r²SCAN+rVV10 without spin–orbit coupling or phonons, as the bare bands' conductivity masses, averaged over each edge's carriers at 300 K", "program": "The DFT code and BoltzTraP2 26.3.1"}, "notes": ["A carrier's mass is the harmonic mean over directions.", "The distance to the next band is the least at one k-point, among the states within 0.1 eV of the edge.", "A density-of-states mass gives the effective density of states at 300 K, and can lie under the conductivity mass where a band isn't parabolic.", "Values are capped at 50 mₑ. A heavier mass is only rough, and the interpolation's noise can make it far too light.", "Coordinates of k are in the reciprocal axes of the conventional cell.", "The remaining notes are on the crystal's structure and ground state.", "In a crystal of molecules, the gap in r²SCAN+rVV10 was typically 35 to 45% narrower than by G₀W₀ in our tests."], "structure": {"cell": {"a": 4.586, "b": 17.277, "c": 12.688, "beta": 93}, "sites": [["C", "4a", 0, 0.0234, 0], ["C", "4a", 0.1039, 0.271, 0.7252], ["C", "4a", 0.2018, 0.0808, 0.9679], ["C", "4a", 0.3464, 0.084, 0.8696], ["H", "4a", 0.0361, 0.1589, 0.7006], ["H", "4a", 0.0797, 0.3057, 0.1007], ["H", "4a", 0.1276, 0.3863, 0.7534], ["H", "4a", 0.1417, 0.1385, 0.3189], ["H", "4a", 0.1516, -0.0036, 0.7816], ["H", "4a", 0.3031, 0.2994, 0.2909], ["H", "4a", 0.3093, 0.2238, 0.5195], ["H", "4a", 0.3994, 0.134, 0.4133], ["H", "4a", 0.4162, 0.3253, 0.6444], ["H", "4a", 0.436, 0.0447, 0.7233], ["O", "4a", 0.4209, 0.4346, 0.6757], ["O", "4a", 0.4843, 0.1789, 0.9709], ["N", "4a", 0.0216, 0.3556, 0.3737], ["N", "4a", 0.0413, 0.3352, 0.7778], ["N", "4a", 0.2061, 0.4578, 0.0958], ["N", "4a", 0.2205, 0.425, 0.0028], ["N", "4a", 0.2885, 0.1395, 0.0269], ["N", "4a", 0.3145, 0.0362, 0.787], ["N", "4a", 0.3259, 0.2729, 0.6608], ["N", "4a", 0.3214, 0.1662, 0.3506], ["N", "4a", 0.365, 0.2089, 0.5955], ["N", "4a", 0.3812, 0.48, 0.5955], ["N", "4a", 0.3987, 0.4637, 0.9422], ["N", "4a", 0.4547, 0.2939, 0.2356]], "relaxed_in": "r²SCAN+rVV10", "starting_structure": "a measured one from the Crystallography Open Database"}, "values": {"electron_mass_mₑ": 11, "electron_masses_by_direction_mₑ": {"along a": 3.9, "normal to the ab plane": "over 50", "along b": "over 50"}, "electron_density_of_states_mass_mₑ": 13, "effective_density_of_conduction_states_at_300_K_per_cm3": 1.1e+21, "conduction_bottom_at": "zone-boundary point k = (0, 1, 0)", "distance_to_the_next_conduction_band_eV": 0.0, "hole_mass_mₑ": 17, "hole_masses_by_direction_mₑ": {"at 3° from a": 6.4, "at 3° from the normal to the ab plane": 47, "along b": "over 50"}, "hole_density_of_states_mass_mₑ": 11, "effective_density_of_valence_states_at_300_K_per_cm3": 9.5e+20, "valence_top_at": "zone-boundary point k = (0.5, 0.5, 0)", "distance_to_the_next_valence_band_eV": 0.0}, "ground_state": {"method": "r²SCAN+rVV10", "program": "dft", "energy_above_hull_meV_per_atom": 366, "magnetic_order": "none"}, "notes_on_the_results": {"notes": ["Electrons, whose edge lies at the zone-boundary point k = (0, 1, 0): 3.91 mₑ along a, 160 normal to the ab plane and 1300 along b, with a harmonic mean of 11.4. Their density-of-states mass, with all bands and valleys, is 12.6 mₑ. At the edge's own wavevector, the next band lies 0.02 eV higher. Among the states within 0.1 eV of the edge, that vertical distance falls to zero.", "Holes, whose edge lies at the zone-boundary point k = (0.5, 0.5, 0): 6.44 mₑ at 3° from a, 46.7 at 3° from the normal to the ab plane and 250 along b, with a harmonic mean of 16.6. Their density-of-states mass, with all bands and valleys, is 11.3 mₑ. At the edge's own wavevector, the next band lies 0.04 eV lower. Among the states within 0.1 eV of the edge, that vertical distance falls to zero.", "The remaining notes are on the crystal's structure and ground state.", "Its volume ends 6% smaller than in the measured structure from which it began. The calculation leaves out thermal and zero-point expansion."], "on_the_method": {"known_error": "We have no test on crystals of molecules or on bands as narrow as its electrons' and holes', whose masses depend strongly on the functional, and whose real carriers often hop as small polarons."}}, "run_times": {"this_property": ["r²SCAN+rVV10 single point with band energies, 5 runs (56 atoms, 20 k-points): from 14 s (bands at 1 k-point) to 4.7 min (bands at 320 k-points) on 16 vCPUs (Intel Xeon), summing to 11 min.", "BoltzTraP2, band interpolation and Boltzmann transport (56 atoms, 7 bands, 150 irreducible k-points): 3 s on 4 vCPUs (AMD EPYC).", "Together these used 2.9 vCPU-hours."]}}